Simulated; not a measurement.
{"material": "amorphous SiO₂/largely crystalline HfO₂ with an oxide layer of 50% Mg and 50% Nb, at 10.9×10¹⁴ cations/cm²", "family": "thinner and thicker dipole layers between amorphous silica and largely crystalline hafnia", "design": {"dopant": "Mg", "codopant": "Nb", "share": 50, "cations": 12}, "added_cations_1e14_per_cm2": {"Mg": 5.44, "Nb": 5.44}, "method": "Learned potentials made this structure. NEP89 quenched the two films, and PET-MAD relaxed them, and then, with every mass set to 25 u, melted the middle of the stack at 5000 K, held it at 3200 K for 4.5 ps, cooled it to 1400 K in 9 ps and then to 100 K, and relaxed it. r²SCAN at 500 eV (PAW, Γ point, dipole correction) then relaxed it for up to 12 steps, towards 0.12 eV/Å. Atoms tagged 0 stayed where the potentials put them, and those tagged 2 moved as one body. The undoped stacks' and crystalline oxides' values were calculated beforehand in the DFT code, with the same PAW files. A threshold shift is the vacuum step of a blank, which is the same stack with a layer of HfO₂, less this stack's. The blank's layer has as many cations as this one. What HSE06 adds to the blank is taken from a blank with eight. No cell was tested for whether bonds still join the silica to the hafnia.", "check_against_measurements": "At this dose the method failed its check. With La, Al and Y, mean shifts from the blank were 0.37 V off, where predicting no shift gives 0.29, though the three came out in the measured order. From the stack with no layer, which wasn't the check's zero, they were 0.20 V off. The measured values were interpolated or scaled from other doses, and the other elements and quantities are unchecked at this one. Measured with Mg alone, in other stacks: −0.2 V (Ritzenthaler et al., ICICDT 2015) and −0.5 V (Sato et al., VLSI Symposium 2008), both at unknown doses. No measured shift was compared for Nb.", "limits": "There is no silicon channel, gate metal or fixed charge, and the layer was put at the interface by hand. The potentials have no explicit long-range electrostatics. PET-MAD's energies favour large dipoles more than r²SCAN's do, so it probably exaggerates differences between layers. The slab's free faces can set its gap. The melt's height is fixed by an assumed volume for each oxide, which the added thickness mostly repeats.", "note": "This is one small glass. Its step scatters from glass to glass by 0.6 to 1.2 V, depending on the layer, so only the mean of many is a prediction. A state's shares are as the DFT code divides it among the atoms, and another division would give other shares.", "zero_of_the_shifts": "The blank only adds HfO₂ to HfO₂, which should shift nothing, yet its vacuum step lies 0.41 ± 0.05 V from that of the stack with no layer, for an unknown cause. So the zero of these shifts is unsure by about that much, and those from the blank were mostly more negative than the measured ones. This layer's mean shift is negative from the blank and positive from the stack with no layer, so the calculation doesn't show which way it moves a threshold.", "threshold_shift_of_all_cells_V": {"mean": -0.16, "standard_error": 0.075, "cells": 128, "mean_from_the_stack_with_no_layer": 0.25}, "r2SCAN": {"vacuum_step_hafnia_less_silica_eV": -2.162, "slab_gap_eV": 3.819, "highest_filled_state_shares": {"O": 0.95, "Si": 0.02, "Hf": 0.0, "Mg": 0.01, "Nb": 0.01}, "lowest_empty_state_shares": {"O": 0.31, "Si": 0.01, "Hf": 0.03, "Mg": 0.01, "Nb": 0.64}, "threshold_shift_V": 0.231, "largest_force_left_eV_per_angstrom": 0.087, "dopants": {"Mg": {"effective_coordination_number": 4.29, "oxygen_bond_angstrom": 2.02, "share_of_its_oxygens_on_Si": 0.25, "share_of_its_oxygens_on_Hf": 0.35}, "Nb": {"effective_coordination_number": 4.33, "oxygen_bond_angstrom": 1.892, "share_of_its_oxygens_on_Si": 0.31, "share_of_its_oxygens_on_Hf": 0.38}}, "Si_O_Si_bridges": 41, "oxygens_on_one_Si": 14, "O_O_bonds": 0}, "structure_from_the_learned_potentials": {"cell_angstrom": [10.5, 10.5, 30.0], "elements": "O O O Si O Si O Si O O O Si Si O Si O Si O O Si O O O Si Si O O O Si Si O Si O Si O Si O Si O Si O O Si O Si O O O O Si O O O O O O O O O O Si O Si O Si O O O O O Si O O O O O Hf O Hf Hf Hf Hf O O O O Hf O O Hf O O Hf O O Hf O O Hf O O O Hf O O O O Hf O Hf Hf O O O Hf O Hf O Hf O Hf O O Hf O O O O O O O O O O Hf Hf O Hf O Hf O O Hf O Mg O Nb O Mg Nb O Nb O Mg O Nb O Mg O O Nb O O O O Mg O O O O O O Mg O O Nb O", "tags": "000101100101110000010110110111000110101010011011010010101100001101010001111121112211212122222212221121112121221222111212111222212112112122122112111111111111111111111111111111111", "positions_angstrom": [[5.747, 2.725, 7.663], [1.735, 3.892, 5.695], [0.318, 4.396, 7.841], [6.492, 2.798, 9.098], [6.294, 5.914, 7.524], [3.663, 4.673, 13.44], [0.999, 3.817, 10.332], [0.259, 4.372, 6.214], [9.318, 0.576, 5.433], [8.059, 5.462, 12.317], [5.131, 6.697, 5.428], [0.471, 8.54, 11.935], [0.483, 5.015, 9.332], [8.198, 0.755, 11.999], [8.843, 1.992, 6.093], [10.344, 5.91, 5.811], [7.461, 5.685, 8.626], [9.013, 8.357, 6.073], [1.593, 8.544, 7.797], [6.869, 8.239, 10.568], [6.5, 4.325, 5.473], [5.586, 8.901, 9.833], [0.427, 10.02, 12.619], [5.953, 2.95, 6.074], [1.635, 7.926, 9.299], [5.699, 1.058, 12.239], [3.918, 0.04, 8.66], [0.58, 8.605, 10.311], [9.493, 5.951, 11.732], [4.241, 8.947, 9.004], [9.634, 3.344, 5.603], [9.035, 6.769, 6.275], [1.346, 0.962, 8.466], [1.037, 3.781, 11.976], [3.962, 6.27, 13.461], [6.416, 5.857, 5.894], [3.067, 8.332, 9.93], [2.049, 9.017, 6.315], [5.266, 3.028, 10.153], [10.226, 0.905, 8.496], [7.153, 6.743, 9.89], [4.352, 7.884, 7.766], [3.193, 3.701, 6.423], [1.473, 6.306, 9.235], [6.038, 4.769, 16.537], [0.735, 9.336, 5.457], [1.727, 7.783, 12.642], [5.439, 9.827, 14.288], [9.304, 1.963, 7.662], [3.392, 3.059, 16.01], [8.743, 6.346, 7.848], [9.842, 10.011, 7.77], [0.598, 2.417, 12.755], [4.4, 3.028, 5.51], [8.003, 9.374, 10.194], [3.531, 5.275, 6.904], [4.941, 3.748, 13.027], [0.088, 5.0, 12.498], [7.236, 1.981, 5.758], [2.794, 10.474, 6.422], [9.833, 9.723, 6.169], [7.792, 6.409, 5.32], [8.237, 0.474, 10.447], [2.584, 4.214, 12.305], [3.943, 6.858, 6.53], [9.743, 0.902, 10.008], [7.516, 4.09, 8.943], [9.702, 7.51, 12.134], [2.828, 7.73, 5.717], [3.059, 2.506, 7.545], [2.815, 0.906, 7.775], [3.219, 1.594, 15.188], [2.242, 8.038, 21.042], [9.212, 5.473, 15.084], [8.388, 2.941, 14.069], [0.491, 8.373, 19.026], [0.45, 5.546, 24.25], [1.909, 0.464, 19.978], [9.009, 4.253, 18.9], [0.45, 1.788, 20.513], [2.201, 8.21, 23.145], [7.449, 5.547, 24.25], [0.111, 2.96, 18.947], [4.214, 7.997, 15.341], [7.45, 6.799, 22.666], [7.161, 10.06, 19.772], [9.199, 8.21, 23.148], [5.72, 2.45, 21.004], [7.448, 4.075, 22.862], [5.696, 2.959, 23.152], [0.448, 9.325, 22.862], [9.198, 4.399, 24.677], [7.451, 0.294, 24.256], [7.447, 1.548, 22.674], [5.696, 7.425, 20.892], [0.449, 0.294, 24.256], [5.704, 9.647, 24.677], [2.199, 4.397, 24.68], [9.108, 9.373, 19.027], [7.874, 9.692, 17.274], [7.452, 9.328, 22.859], [4.404, 4.831, 19.75], [7.544, 6.711, 20.531], [4.779, 3.71, 16.755], [5.694, 1.591, 24.628], [1.854, 5.64, 19.901], [2.198, 6.839, 24.618], [0.499, 6.934, 20.497], [5.699, 6.842, 24.62], [3.948, 5.546, 24.248], [2.514, 9.217, 18.961], [3.946, 4.073, 22.86], [9.197, 9.646, 24.68], [9.201, 1.589, 24.628], [1.727, 0.77, 13.56], [9.467, 5.597, 20.319], [5.751, 3.598, 19.148], [2.197, 1.587, 24.631], [5.796, 0.374, 18.37], [5.697, 4.401, 24.674], [3.717, 1.413, 20.558], [2.214, 2.747, 21.045], [2.695, 10.121, 17.198], [2.197, 2.956, 23.155], [0.449, 6.798, 22.665], [3.95, 6.799, 22.665], [2.202, 9.644, 24.675], [4.341, 10.164, 19.724], [9.202, 6.84, 24.622], [9.108, 8.085, 20.953], [10.247, 5.27, 17.771], [0.449, 1.546, 22.673], [7.184, 4.816, 19.955], [2.228, 3.005, 17.128], [9.197, 2.959, 23.154], [3.786, 6.58, 20.409], [3.946, 1.548, 22.673], [5.702, 8.21, 23.146], [4.489, 1.998, 18.821], [3.951, 0.294, 24.255], [3.954, 9.326, 22.862], [9.102, 2.79, 21.009], [7.701, 1.293, 20.662], [0.449, 4.074, 22.863], [1.354, 1.13, 16.936], [10.185, 0.164, 17.709], [8.012, 4.67, 14.07], [7.89, 7.515, 18.618], [1.476, 4.355, 18.416], [9.394, 10.065, 15.946], [6.616, 8.284, 12.181], [4.275, 10.12, 15.666], [5.715, 6.203, 17.243], [9.336, 1.408, 13.389], [5.28, 9.129, 17.315], [2.663, 7.607, 14.329], [3.567, 7.599, 18.783], [5.714, 7.721, 13.886], [6.33, 4.982, 14.975], [1.621, 6.747, 15.467], [4.593, 2.304, 11.798], [7.208, 4.155, 17.487], [7.095, 7.681, 15.37], [0.342, 0.827, 15.157], [2.628, 9.644, 14.392], [10.353, 6.478, 16.243], [9.516, 0.312, 20.409], [9.928, 8.369, 15.88], [5.346, 0.927, 16.493], [3.099, 4.195, 14.879], [9.667, 5.59, 10.149], [7.229, 1.433, 9.557], [6.94, 10.212, 13.074], [2.997, 1.374, 12.105], [8.319, 0.008, 14.521], [6.657, 7.876, 17.082], [7.199, 1.993, 18.869]]}, "structure_after_r2SCAN": {"cell_angstrom": [10.5, 10.5, 30.0], "elements": "O O O Si O Si O Si O O O Si Si O Si O Si O O Si O O O Si Si O O O Si Si O Si O Si O Si O Si O Si O O Si O Si O O O O Si O O O O O O O O O O Si O Si O Si O O O O O Si O O O O O Hf O Hf Hf Hf Hf O O O O Hf O O Hf O O Hf O O Hf O O Hf O O O Hf O O O O Hf O Hf Hf O O O Hf O Hf O Hf O Hf O O Hf O O O O O O O O O O Hf Hf O Hf O Hf O O Hf O Mg O Nb O Mg Nb O Nb O Mg O Nb O Mg O O Nb O O O O Mg O O O O O O Mg O O Nb O", "tags": "000101100101110000010110110111000110101010011011010010101100001101010001111121112211212122222212221121112121221222111212111222212112112122122112111111111111111111111111111111111", "positions_angstrom": [[5.747, 2.725, 7.663], [1.735, 3.892, 5.695], [0.318, 4.396, 7.841], [6.496, 2.795, 9.089], [6.294, 5.914, 7.524], [3.69, 4.492, 13.395], [1.007, 3.769, 10.318], [0.259, 4.372, 6.214], [9.318, 0.576, 5.433], [8.022, 5.335, 12.28], [5.131, 6.697, 5.428], [0.406, 8.429, 11.883], [0.501, 4.984, 9.334], [8.174, 0.724, 11.973], [8.843, 1.992, 6.093], [10.344, 5.91, 5.811], [7.461, 5.685, 8.626], [9.013, 8.357, 6.073], [1.593, 8.544, 7.797], [6.876, 8.231, 10.514], [6.5, 4.325, 5.473], [5.582, 8.894, 9.808], [0.38, 9.897, 12.578], [5.953, 2.95, 6.074], [1.632, 7.895, 9.284], [5.651, 0.868, 12.074], [3.918, 0.04, 8.66], [0.53, 8.534, 10.267], [9.452, 5.847, 11.715], [4.232, 8.945, 8.998], [9.634, 3.344, 5.603], [9.035, 6.769, 6.275], [1.346, 0.962, 8.466], [1.004, 3.676, 11.96], [3.961, 6.096, 13.353], [6.416, 5.857, 5.894], [3.053, 8.334, 9.924], [2.049, 9.017, 6.315], [5.249, 2.987, 10.123], [10.226, 0.905, 8.496], [7.156, 6.729, 9.88], [4.352, 7.884, 7.766], [3.193, 3.701, 6.423], [1.498, 6.271, 9.236], [6.045, 4.498, 16.432], [0.735, 9.336, 5.457], [1.663, 7.621, 12.54], [5.418, 9.692, 14.19], [9.304, 1.963, 7.662], [3.386, 2.835, 15.934], [8.743, 6.346, 7.848], [9.842, 10.011, 7.77], [0.581, 2.295, 12.709], [4.4, 3.028, 5.51], [8.005, 9.366, 10.141], [3.531, 5.275, 6.904], [4.93, 3.547, 12.938], [0.034, 4.881, 12.49], [7.236, 1.981, 5.758], [2.794, 10.474, 6.422], [9.833, 9.723, 6.169], [7.792, 6.409, 5.32], [8.231, 0.464, 10.418], [2.54, 4.07, 12.334], [3.943, 6.858, 6.53], [9.744, 0.897, 10.007], [7.516, 4.09, 8.943], [9.636, 7.413, 12.104], [2.828, 7.73, 5.717], [3.059, 2.506, 7.545], [2.815, 0.906, 7.775], [3.186, 1.427, 15.033], [2.002, 7.777, 20.861], [9.18, 5.301, 15.096], [8.434, 2.786, 14.03], [0.295, 8.046, 18.816], [0.212, 5.256, 24.072], [1.661, 0.2, 19.766], [8.877, 4.039, 18.76], [0.213, 1.508, 20.322], [1.963, 7.92, 22.967], [7.211, 5.256, 24.072], [-0.048, 2.692, 18.741], [4.178, 7.82, 15.214], [7.212, 6.509, 22.488], [6.959, 9.783, 19.548], [8.961, 7.92, 22.97], [5.488, 2.169, 20.839], [7.209, 3.785, 22.684], [5.458, 2.669, 22.974], [0.21, 9.035, 22.684], [8.96, 4.108, 24.499], [7.212, 0.004, 24.078], [7.209, 1.258, 22.496], [5.475, 7.177, 20.738], [0.211, 0.003, 24.078], [5.466, 9.357, 24.499], [1.961, 4.106, 24.501], [8.948, 9.074, 18.875], [7.912, 9.254, 17.05], [7.214, 9.037, 22.68], [4.194, 4.572, 19.602], [7.315, 6.433, 20.359], [4.791, 3.43, 16.744], [5.456, 1.301, 24.45], [1.683, 5.336, 19.853], [1.959, 6.549, 24.439], [0.279, 6.622, 20.31], [5.461, 6.551, 24.442], [3.71, 5.256, 24.07], [2.286, 8.939, 18.78], [3.708, 3.783, 22.682], [8.959, 9.355, 24.502], [8.962, 1.299, 24.45], [1.726, 0.642, 13.475], [9.228, 5.306, 20.277], [5.53, 3.339, 18.98], [1.958, 1.296, 24.452], [5.503, 0.118, 18.287], [5.458, 4.11, 24.496], [3.455, 1.132, 20.411], [1.961, 2.469, 20.874], [2.593, 9.905, 17.066], [1.959, 2.666, 22.976], [0.211, 6.508, 22.486], [3.711, 6.509, 22.486], [1.963, 9.354, 24.497], [4.084, 9.87, 19.63], [8.963, 6.549, 24.444], [8.901, 7.816, 20.779], [10.197, 5.134, 17.775], [0.211, 1.256, 22.494], [6.969, 4.557, 19.757], [2.183, 2.793, 17.01], [8.959, 2.668, 22.975], [3.576, 6.326, 20.245], [3.708, 1.257, 22.494], [5.464, 7.92, 22.967], [4.208, 1.743, 18.701], [3.713, 0.003, 24.077], [3.716, 9.036, 22.683], [8.872, 2.514, 20.806], [7.472, 1.017, 20.476], [0.211, 3.783, 22.684], [1.244, 0.957, 16.882], [10.095, -0.096, 17.591], [8.03, 4.503, 14.024], [7.746, 7.206, 18.476], [1.384, 4.079, 18.336], [9.428, 9.809, 15.795], [6.622, 8.242, 12.117], [4.195, 9.89, 15.522], [5.684, 5.917, 17.129], [9.368, 1.245, 13.366], [5.212, 8.889, 17.175], [2.621, 7.396, 14.191], [3.34, 7.318, 18.594], [5.679, 7.611, 13.733], [6.294, 4.664, 14.869], [1.65, 6.466, 15.332], [4.557, 2.139, 11.691], [7.254, 3.892, 17.323], [7.019, 7.377, 15.193], [0.321, 0.676, 15.07], [2.587, 9.455, 14.257], [10.389, 6.298, 16.187], [9.286, 0.04, 20.244], [10.06, 8.159, 15.606], [5.192, 0.723, 16.414], [3.212, 4.051, 14.872], [9.668, 5.533, 10.13], [7.241, 1.431, 9.524], [6.927, 10.121, 12.997], [2.946, 1.226, 11.974], [8.303, -0.184, 14.434], [6.578, 7.627, 16.898], [6.901, 1.701, 18.703]]}, "run_times": ["melt and quench of 2 cells with the learned potential PET-MAD, 64 runs (177 atoms): 2,523 to 6,088 s each on 4 vCPUs (AMD EPYC, Intel Xeon).", "r²SCAN relaxation, 128 runs (177 atoms): 108 to 919 s each on 16 vCPUs (AMD EPYC, Intel Xeon).", "HSE06 single point, 4 runs (177 atoms): 481 to 632 s each on 16 vCPUs (AMD EPYC)."]}